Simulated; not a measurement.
{"formula": "MnPd4Zn", "space_group": "C2/m", "property": "altermagnetism and spin splitting", "method": {"name": "r²SCAN", "program": "dft", "known_error": "Its classing of a given order agreed with a second analysis for all 137 antiferromagnets in our tests, so it is as sure as the calculated order and structure."}, "notes": ["The remaining notes are on the crystal's structure and ground state.", "r²SCAN can give a metal moments that are too large, or that the real one lacks, and can choose the wrong order."], "structure": {"cell": {"a": 10.835, "b": 2.888, "c": 5.792, "beta": 105.47}, "sites": [["Mn", "2a", 0, 0, 0], ["Pd", "4i", 0.3413, 0, 0.1743], ["Pd", "4i", 0.3445, 0, 0.6681], ["Zn", "2c", 0, 0, 0.5]], "relaxed_in": "r²SCAN", "starting_structure": "a calculated one from the Alexandria database"}, "values": {"is_altermagnet": false, "largest_spin_moment_within_a_sphere_μB": 4.08}, "ground_state": {"method": "r²SCAN", "program": "dft", "energy_above_hull_meV_per_atom": 29, "magnetic_order": "antiferromagnetic"}, "notes_on_the_results": {"notes": ["In the calculated order, spins are opposed in all of the Mn–Mn pairs at 2.89 Å. The real crystal's pattern can be another.", "It isn't an altermagnet, since a translation takes one spin's atoms to the other's, which makes the two spins' bands the same at every k-point. None of the orders that were searched is one."]}}